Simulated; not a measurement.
{"material": "amorphous SiO₂/largely crystalline HfO₂ with an oxide layer of 75% Pm and 25% Eu", "family": "dipole layers between amorphous silica and largely crystalline hafnia", "design": {"dopant": "Eu", "codopant": "Pm", "share": 75}, "added_cations_1e14_per_cm2": {"Eu": 1.81, "Pm": 5.44}, "method": "Learned potentials made this structure. NEP89 quenched the two films, and PET-MAD relaxed them, and then, with every mass set to 25 u, melted the middle of the stack at 5000 K, held it at 3200 K for 4.5 ps, cooled it to 1400 K in 9 ps and then to 100 K, and relaxed it. r²SCAN in VASP at 420 eV (PAW, Γ point, dipole correction) then relaxed it for up to 12 steps, towards 0.12 eV/Å. Atoms tagged 0 stayed where the potentials put them, and those tagged 2 moved as one body. A threshold shift is the vacuum step of a blank, which is the same stack with a layer of HfO₂, less this stack's. The learned potential is poor for open 4f shells, so it melted Y in place of Eu, and only the DFT relaxation tells the two apart. There Eu is trivalent, with its 4f electrons held in the core, so their levels are left out of the gap. The learned potential is poor for open 4f shells, so it melted La in place of Pm, and only the DFT relaxation tells the two apart. There Pm is trivalent, with its 4f electrons held in the core, so their levels are left out of the gap. Our DFT code has no PAW file of Eu, Gd or Yb with 4f in the core, so VASP calculated these cells. The undoped ones are our DFT code's.", "check_against_measurements": "This method missed its check: for six elements, differences between mean shifts were 0.32 V off, where 0.25 was allowed and predicting no change gives 0.44. That supports a large change's direction, and not its size. The other quantities are unchecked. No measured shift was compared for Eu. No measured shift was compared for Pm.", "limits": "There is no silicon channel, gate metal or fixed charge, and the layer was put at the interface by hand. The potentials have no explicit long-range electrostatics. PET-MAD's energies favour large dipoles more than r²SCAN's do, so it probably exaggerates differences between layers. The slab's free faces can set its gap. The melt's height is fixed by an assumed volume for each oxide, which the added thickness mostly repeats.", "note": "This is one small glass. Its step scatters from glass to glass by 0.6 to 1.2 V, depending on the layer, so only the mean of many is a prediction. A state's shares are of its weight inside VASP's PAW spheres, and another division would give other shares.", "caution": "Some of these results are doubtful; see the notes after them.", "zero_of_the_shifts": "The blank only adds HfO₂ to HfO₂, which should shift nothing, yet its vacuum step lies 0.26 ± 0.05 V from that of the stack with no layer, for an unknown cause. So the zero of these shifts is unsure by about that much, and those from the blank were mostly more negative than the measured ones.", "threshold_shift_of_all_cells_V": {"mean": -0.5, "standard_error": 0.063, "cells": 128, "mean_from_the_stack_with_no_layer": -0.236}, "r2SCAN": {"vacuum_step_hafnia_less_silica_eV": -1.513, "slab_gap_eV": 4.121, "highest_filled_state_shares": {"O": 0.92, "Si": 0.0, "Hf": 0.02, "Pm": 0.03, "Eu": 0.02}, "lowest_empty_state_shares": {"O": 0.16, "Si": 0.0, "Hf": 0.84, "Pm": 0.0, "Eu": 0.0}, "threshold_shift_V": -0.11, "largest_force_left_eV_per_angstrom": 0.389, "dopants": {"Eu": {"effective_coordination_number": 5.76, "oxygen_bond_angstrom": 2.329, "share_of_its_oxygens_on_Si": 0.27, "share_of_its_oxygens_on_Hf": 0.64}, "Pm": {"effective_coordination_number": 4.72, "oxygen_bond_angstrom": 2.328, "share_of_its_oxygens_on_Si": 0.48, "share_of_its_oxygens_on_Hf": 0.43}}, "Si_O_Si_bridges": 43, "oxygens_on_one_Si": 10, "O_O_bonds": 0}, "structure_from_the_learned_potentials": {"cell_angstrom": [10.5, 10.5, 29.0], "elements": "O Si O Si O O O Si Si Si Si O O O O O O O Si O O O O O O O O Si Si O O O Si Si Si Si O O O O O Si O Si Si O O Si O O O Si Si Si O O Si O O O O O O O O O O Si Si O O Si O O O O Hf O Hf O Hf O O O O O O O Hf O O O O Hf O Hf Hf Hf Hf Hf O O O O O O O O Hf Hf O O O O O O O O Hf Hf O O Hf O Hf O O Hf O Hf O Hf O O Hf O Hf O Hf Hf O Hf O O Pm Pm O Pm O O Eu O O O O Pm O Eu Pm O Pm O O O", "tags": "11100011011101111000110011011101001011001111000111100000000100000100000112211211111112122112122122112222121111211122211212222222211211212212112211111111111111111111", "positions_angstrom": [[8.533, 4.999, 12.681], [2.365, 0.341, 14.953], [6.168, 2.842, 9.185], [8.991, 2.382, 6.244], [5.299, 9.043, 7.143], [9.316, 6.219, 5.158], [1.245, 0.793, 13.824], [8.253, 0.934, 11.594], [4.609, 7.704, 7.726], [2.027, 5.521, 11.146], [4.319, 9.178, 13.269], [2.118, 9.668, 9.852], [9.418, 9.768, 7.505], [9.656, 1.28, 12.365], [6.979, 5.433, 9.515], [3.832, 9.004, 11.722], [4.487, 5.055, 9.32], [3.86, 3.095, 8.031], [1.38, 1.75, 6.603], [6.755, 5.609, 5.15], [1.608, 10.249, 16.24], [4.296, 7.933, 9.327], [10.026, 8.776, 5.157], [5.055, 3.831, 5.892], [4.969, 3.574, 13.922], [8.257, 1.523, 10.087], [8.08, 2.36, 7.598], [3.1, 8.45, 10.354], [9.473, 5.716, 11.593], [9.184, 7.313, 11.845], [10.437, 7.407, 7.356], [7.066, 1.479, 12.501], [5.292, 5.45, 5.824], [2.692, 6.386, 6.175], [2.592, 0.717, 9.358], [8.342, 5.941, 8.784], [3.037, 5.025, 12.306], [9.428, 5.532, 9.934], [0.071, 2.704, 6.516], [8.96, 0.892, 5.539], [2.054, 4.588, 9.783], [10.332, 0.165, 13.34], [2.249, 7.102, 10.743], [9.578, 8.787, 11.338], [9.948, 10.167, 6.007], [8.339, 5.241, 7.343], [8.464, 3.611, 5.325], [7.288, 1.726, 8.819], [8.291, 9.785, 11.436], [0.181, 9.348, 12.405], [5.292, 10.426, 13.467], [4.161, 2.634, 6.509], [5.199, 0.071, 7.658], [8.218, 5.172, 5.724], [0.951, 0.298, 6.005], [2.693, 2.35, 5.837], [10.4, 7.28, 5.725], [2.547, 5.174, 7.268], [3.906, 0.121, 8.636], [10.157, 8.724, 9.824], [8.208, 7.57, 8.624], [5.4, 6.366, 7.191], [3.919, 6.022, 5.141], [6.625, 0.3, 8.366], [1.715, 1.569, 8.166], [2.977, 1.598, 10.636], [4.995, 1.237, 6.532], [9.597, 8.398, 8.355], [3.162, 4.442, 8.596], [3.12, 7.67, 7.069], [1.366, 6.71, 5.323], [5.859, 4.324, 9.802], [1.909, 7.59, 16.817], [1.833, 9.756, 23.855], [1.834, 6.258, 23.859], [7.942, 0.947, 18.042], [4.27, 4.548, 19.716], [1.831, 2.756, 23.856], [6.692, 9.792, 18.355], [10.115, 6.327, 20.109], [4.212, 1.144, 19.723], [3.061, 5.931, 18.885], [0.157, 1.048, 18.198], [5.386, 6.205, 20.242], [5.116, 7.787, 17.835], [4.238, 4.508, 21.846], [10.102, 8.583, 17.901], [9.488, 4.514, 21.844], [2.984, 8.007, 23.431], [5.192, 9.698, 19.991], [0.146, 9.778, 20.154], [9.491, 8.006, 21.846], [7.963, 4.754, 18.287], [2.98, 1.006, 23.428], [6.759, 1.009, 22.042], [1.734, 5.575, 17.102], [0.398, 9.756, 22.326], [5.649, 6.258, 22.33], [4.162, 7.792, 19.62], [9.278, 8.182, 19.716], [9.484, 1.013, 21.843], [1.513, 4.508, 22.041], [9.524, 9.76, 23.794], [9.522, 2.761, 23.795], [6.852, 2.849, 16.236], [9.526, 6.258, 23.801], [5.453, 1.121, 18.169], [3.14, 5.485, 15.584], [1.31, 9.72, 18.192], [9.492, 4.439, 19.659], [6.763, 4.509, 22.04], [5.394, 4.323, 18.062], [0.226, 2.746, 20.204], [6.714, 9.553, 16.394], [4.234, 1.008, 21.845], [7.085, 6.258, 23.858], [4.275, 9.759, 23.803], [2.432, 3.513, 16.962], [6.853, 2.739, 18.321], [8.23, 1.008, 23.427], [2.517, 8.722, 19.366], [4.275, 6.256, 23.799], [8.234, 8.007, 23.43], [1.518, 8.007, 22.04], [2.98, 4.506, 23.43], [7.082, 2.76, 23.857], [6.765, 8.007, 22.041], [5.645, 2.759, 22.329], [7.084, 9.757, 23.856], [9.282, 0.986, 19.684], [5.74, 5.838, 15.803], [5.646, 9.757, 22.33], [5.525, 2.759, 20.169], [9.354, 10.143, 14.527], [0.395, 2.758, 22.326], [0.395, 4.378, 18.231], [8.232, 4.508, 23.429], [1.509, 1.007, 22.039], [1.489, 2.556, 18.496], [0.397, 6.259, 22.33], [3.269, 1.677, 14.982], [6.83, 6.29, 17.481], [4.24, 8.014, 21.848], [4.272, 2.758, 23.798], [7.168, 0.666, 15.005], [5.274, 5.548, 13.009], [10.144, 3.014, 14.826], [8.597, 4.478, 15.068], [5.696, 4.023, 11.365], [3.001, 2.945, 19.786], [4.041, 7.484, 15.886], [8.237, 2.757, 19.825], [8.062, 9.86, 19.972], [0.346, 5.6, 15.588], [3.09, 9.443, 14.374], [1.566, 3.661, 14.28], [0.557, 5.346, 11.898], [4.593, 3.723, 16.028], [10.127, 7.956, 15.697], [7.558, 7.786, 18.694], [4.713, 1.97, 12.216], [2.654, 0.79, 18.569], [8.304, 6.646, 16.19], [4.856, 7.758, 13.817]]}, "structure_after_r2SCAN": {"cell_angstrom": [10.5, 10.5, 29.0], "elements": "O Si O Si O O O Si Si Si Si O O O O O O O Si O O O O O O O O Si Si O O O Si Si Si Si O O O O O Si O Si Si O O Si O O O Si Si Si O O Si O O O O O O O O O O Si Si O O Si O O O O Hf O Hf O Hf O O O O O O O Hf O O O O Hf O Hf Hf Hf Hf Hf O O O O O O O O Hf Hf O O O O O O O O Hf Hf O O Hf O Hf O O Hf O Hf O Hf O O Hf O Hf O Hf Hf O Hf O O Pm Pm O Pm O O Eu O O O O Pm O Eu Pm O Pm O O O", "tags": "11100011011101111000110011011101001011001111000111100000000100000100000112211211111112122112122122112222121111211122211212222222211211212212112211111111111111111111", "positions_angstrom": [[8.493, 4.905, 12.528], [2.48, 0.161, 14.782], [6.153, 2.807, 9.156], [8.991, 2.382, 6.244], [5.299, 9.043, 7.143], [9.316, 6.219, 5.158], [1.259, 0.871, 13.866], [8.377, 0.926, 11.569], [4.609, 7.704, 7.726], [1.968, 5.587, 11.032], [4.363, 9.12, 12.974], [2.018, 9.69, 9.686], [9.418, 9.768, 7.505], [9.851, 1.256, 12.225], [6.988, 5.409, 9.484], [3.763, 9.068, 11.481], [4.488, 5.025, 9.344], [3.86, 3.095, 8.031], [1.38, 1.75, 6.603], [6.755, 5.609, 5.15], [1.755, 9.974, 16.024], [4.241, 7.884, 9.298], [10.026, 8.776, 5.157], [5.055, 3.831, 5.892], [4.662, 3.367, 13.563], [8.281, 1.506, 10.065], [8.08, 2.36, 7.598], [2.975, 8.461, 10.204], [9.486, 5.699, 11.563], [9.324, 7.3, 11.973], [10.437, 7.407, 7.356], [7.237, 1.49, 12.528], [5.292, 5.45, 5.824], [2.692, 6.386, 6.175], [2.582, 0.728, 9.341], [8.342, 5.941, 8.784], [3.066, 5.25, 12.118], [9.454, 5.594, 9.916], [0.071, 2.704, 6.516], [8.96, 0.892, 5.539], [2.005, 4.585, 9.725], [10.42, 0.123, 13.273], [2.027, 7.163, 10.555], [9.692, 8.76, 11.349], [9.948, 10.167, 6.007], [8.339, 5.241, 7.343], [8.464, 3.611, 5.325], [7.298, 1.713, 8.81], [8.414, 9.772, 11.452], [0.367, 9.348, 12.324], [5.368, 10.342, 13.154], [4.161, 2.634, 6.509], [5.199, 0.071, 7.658], [8.218, 5.172, 5.724], [0.951, 0.298, 6.005], [2.693, 2.35, 5.837], [10.4, 7.28, 5.725], [2.547, 5.174, 7.268], [3.906, 0.121, 8.636], [10.176, 8.653, 9.82], [8.208, 7.57, 8.624], [5.4, 6.366, 7.191], [3.919, 6.022, 5.141], [6.625, 0.3, 8.366], [1.715, 1.569, 8.166], [2.998, 1.577, 10.633], [4.995, 1.237, 6.532], [9.597, 8.398, 8.355], [3.162, 4.442, 8.596], [3.12, 7.67, 7.069], [1.366, 6.71, 5.323], [5.88, 4.297, 9.786], [1.175, 7.301, 16.108], [1.295, 9.58, 23.239], [1.296, 6.083, 23.243], [7.454, 0.793, 17.448], [3.814, 4.4, 19.1], [1.293, 2.58, 23.239], [6.223, 9.562, 17.751], [9.634, 6.131, 19.528], [3.72, 0.988, 19.127], [2.655, 5.698, 18.119], [-0.376, 0.79, 17.517], [4.872, 6.076, 19.64], [4.665, 7.776, 17.266], [3.7, 4.333, 21.229], [9.564, 8.392, 17.32], [8.949, 4.338, 21.228], [2.445, 7.831, 22.814], [4.657, 9.529, 19.427], [-0.37, 9.577, 19.574], [8.953, 7.83, 21.23], [7.537, 4.554, 17.749], [2.442, 0.831, 22.812], [6.22, 0.833, 21.426], [1.227, 5.339, 16.511], [-0.141, 9.581, 21.71], [5.11, 6.082, 21.714], [3.712, 7.674, 19.043], [8.765, 7.965, 19.115], [8.946, 0.837, 21.227], [0.975, 4.333, 21.425], [8.986, 9.585, 23.178], [8.984, 2.585, 23.179], [6.514, 2.708, 15.775], [8.988, 6.082, 23.185], [4.96, 0.954, 17.595], [2.664, 5.219, 15.158], [0.805, 9.439, 17.69], [9.038, 4.238, 19.077], [6.224, 4.334, 21.423], [5.032, 4.209, 17.533], [-0.242, 2.505, 19.583], [6.604, 9.311, 15.881], [3.696, 0.832, 21.229], [6.547, 6.082, 23.242], [3.737, 9.583, 23.187], [1.625, 3.094, 16.093], [6.398, 2.568, 17.813], [7.691, 0.833, 22.811], [1.943, 8.27, 18.737], [3.737, 6.08, 23.182], [7.696, 7.832, 22.813], [0.98, 7.832, 21.423], [2.442, 4.33, 22.813], [6.543, 2.584, 23.24], [6.227, 7.831, 21.425], [5.106, 2.584, 21.713], [6.546, 9.581, 23.24], [8.8, 0.773, 19.059], [5.284, 5.68, 15.3], [5.108, 9.581, 21.714], [5.026, 2.612, 19.605], [9.367, 9.992, 14.338], [-0.143, 2.583, 21.71], [-0.023, 4.17, 17.713], [7.694, 4.333, 22.813], [0.971, 0.832, 21.422], [0.933, 2.281, 17.825], [-0.141, 6.083, 21.713], [3.595, 1.256, 14.966], [6.32, 6.067, 16.979], [3.702, 7.838, 21.232], [3.733, 2.582, 23.182], [7.287, 0.641, 14.836], [5.095, 5.434, 12.876], [9.36, 2.532, 14.616], [8.044, 4.242, 14.725], [5.814, 3.956, 11.335], [2.602, 2.819, 18.845], [3.501, 7.32, 15.371], [7.787, 2.55, 19.271], [7.57, 9.67, 19.336], [-0.222, 5.211, 15.015], [3.051, 9.313, 13.999], [0.674, 3.413, 13.914], [0.547, 5.232, 11.86], [4.034, 3.35, 15.586], [9.557, 7.621, 15.17], [7.035, 7.543, 18.201], [4.874, 1.86, 12.011], [1.966, 0.501, 18.442], [7.827, 6.366, 15.74], [4.793, 7.648, 13.456]]}, "notes_on_the_results": {"known_limit": "Where our DFT code holds a lanthanide's 4f shell in the core, it uses pslibrary's PAW files with an added f projector. That projector was set by agreement with VASP, so a repeat in VASP isn't wholly independent. "}, "run_times": ["melt and quench of 2 cells with the learned potential PET-MAD, 64 runs (164 atoms): 1,916 to 7,999 s each on 4 vCPUs (AMD EPYC, Intel Xeon).", "r²SCAN relaxation in VASP, 128 runs (164 atoms): 861 to 7,116 s each on 16 vCPUs (AMD EPYC, Intel Xeon).", "HSE06 single point in VASP, 4 runs (164 atoms): 1,146 to 2,007 s each on 16 vCPUs (AMD EPYC)."]}